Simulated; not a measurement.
{"property": "core-level binding energies and their shifts (XPS)", "surface": "bare Ru(0001)", "species": "NMe3 (trimethylamine), adsorbed whole. Its N is bonded to 1 Ru of the surface.", "structure_from": "r²SCAN+rVV10 in our DFT code relaxed it, after a search with a learned potential. It's the lowest structure found in which the adsorbate stays whole, and its reactions, which may lead lower, weren't searched for. In that functional it lies at -1.54 eV from the clean slab and the free adsorbate.", "series": ["Core levels after adsorption of ammonia and the methylamines on bare Ru(0001), changing the number of methyl groups", "Core levels after adsorption of NMe3 on the close-packed faces of bare metals, changing the metal", "Core levels after adsorption of NMe3 on the metals, nitrides and oxides that meet in selective deposition, changing the surface", "Core levels after adsorption of NMe3 on Ru(0001), changing how the surface is ended"], "slab": "The slab was cut from the bulk crystal, with 4 atomic layers. The lowest 2 are held at the bulk's places. Here its cell has 64 Ru, 3 C, N and 9 H in all, on 1.01 nm², which makes 0.99 of the added species per nm².", "definition": "A binding energy is the energy that takes one electron out of that atom's core shell, with the other electrons relaxed and the nuclei held, as in the main line of an X-ray photoelectron spectrum (XPS). It counts from the Fermi level. For a shift from a gas, the clean face's work function is added. A shift is this line less the other, so that a positive one is a higher binding energy. Its initial-state part is the change in the depth of the shell's Kohn–Sham level without a hole, and its final-state part is the rest, which is negative where the hole is better screened. Satellites, multiplets and vibrations are left out.", "method": "Plane-wave PAW DFT in VASP 6.6.1, in r²SCAN, RPBE and PBEsol, all on that one structure, with a cutoff of 450 eV, real-space projectors, Gaussian smearing of 0.15 eV, a shifted 3×3 mesh, and the Coulomb kernel cut off across the vacuum. The PAW files are Ru, C, N_GW and H. Each energy is the difference of two self-consistent total energies, with and without the hole (ΔSCF). The hole is spherical and has no spin, and the rest of the core is frozen. The runs have no spin. The electron goes to the Fermi level. Our own classical correction, for a charge and its mirror image with the calculated dipole, takes out the repulsion of the hole's periodic images. Charges are Bader's, from critic2, and count the hole's own. They're only a rough guide to a shift, since a hole makes its atom's basin swell, and the border between two atoms of one element moves easily. So a species' gain of Bader electrons overstates what the hole draws from the slab, most of all where its atom is bonded to the surface. A bond here is a distance within about 0.4 Å of the sum of two covalent radii.", "scale": "The calculation gives only differences, so each functional is made to match one measured line of each element, which no shift depends on: N 1s at 405.52 eV in NH3 gas (as given by Jana and Herbert, 2023); C 1s at 290.84 eV in CH4 gas (as given by Wang and Chong, 2025); Ru 3d5/2 at 280 eV from the Fermi level in ruthenium (as given by the X-Ray Data Booklet).", "known_errors": "Our lab check was on faces of metals, clean and with atoms or small molecules. r²SCAN missed 19 measured shifts of the substrate's own top atoms by 0.07 eV on average, or 20% of their mean size (RPBE by 0.06 eV and PBEsol by 0.06 eV), and by 0.1 at most, and had the right sign in 15 of the 15 of 0.2 eV or more. It missed 34 binding energies by 0.20 eV on average, or 0.05% (RPBE by 0.26 eV and PBEsol by 0.27 eV), and by 0.7 at most. In a change of those from one species or surface to another it missed by 0.29 eV, or 23% of the changes' mean size. That met our own marks. It had no case like this one, with such a species on this sort of substrate, so these values' errors may be larger. On the molecules by which we chose the PAW files, r²SCAN's shifts differed on average from those of all-electron PySCF, whose whole core relaxes, by 0.04 eV for N (1%; 8 molecules; 0.02 eV in the final-state part alone), 0.05 eV for C (1%; 10 molecules; 0.03 eV in the final-state part alone) and 0.34 eV for Ru (5%; 3 molecules; 0.07 eV in the final-state part alone). In tests on Al, Cu or Ru, a line moved by 0.02 eV on average and 0.07 at most with the holes twice as far apart, at the same coverage (6 holes, in PBEsol); by 0.01 eV on average and 0.02 at most with a finer k-mesh (6 holes, in PBEsol); by 0.04 eV on average and 0.14 at most with a cutoff of 600 eV and exact projectors (6 holes, in r²SCAN). At the top of a tall species the holes' distance moved one by 0.11 eV. No thicker slab of a metal was tested. No shift of a surface species from a free molecule was checked against measurements, and such a one also has the error of the face's vacuum level. The lines are for this coverage, and include the field of the species in the other cells. In three PBEsol tests outside metals, a quarter of the coverage moved a line by 0.14 to 0.37 eV, or 14 to 27% of the species' change to the vacuum level. A line also depends on its structure: bonds 0.02 Å shorter moved one molecule's Hf 4f by 0.22 eV.", "substrate": {"about": "Its own lines are of a hole in a supercell of 96 atoms of the bulk crystal, at the slab's calculated lattice. The scales' crystals have lattices of their own, so even a pure metal's line can differ a little from the one that sets its scale.", "binding_energy_eV": {"Ru 3d5/2": {"r²SCAN": 279.99, "RPBE": 280.0, "PBEsol": 279.99}}, "clean_face's_work_function_eV": {"r²SCAN": 5.05, "RPBE": 4.87, "PBEsol": 5.17}, "work_function_with_the_species_in_r²SCAN_eV": 3.86}, "lines": [{"line": "N 1s", "atom": "N1", "which_is": "N in NMe3, bonded to 3 C, and to Ru of the surface", "atoms_like_it_with_itself": 1, "bond_lengths_ang": {"C": [1.48, 1.48, 1.48], "surface Ru": [2.29]}, "height_over_the_clean_face's_outermost_heavy_atom_ang": 2.4, "binding_energy_eV": {"r²SCAN": 400.14, "RPBE": 400.16, "PBEsol": 400.21}, "shifts": [{"from": "free NMe3's N bonded to 3 C", "eV": {"r²SCAN": 0.44, "RPBE": 0.29, "PBEsol": 0.47}, "initial-state_part_in_r²SCAN_eV": 3.21, "final-state_part_in_r²SCAN_eV": -2.77}], "in_r²SCAN": {"bader_charge_without_and_with_the_hole_e": [-1.09, -1.12], "species'_gain_of_bader_electrons_with_the_hole": 0.41, "correction_for_the_hole's_images_already_included_eV": -0.05}}, {"line": "C 1s", "atom": "C2", "which_is": "C in NMe3, bonded to 3 H and N", "atoms_like_it_with_itself": 3, "bond_lengths_ang": {"H": [1.09, 1.09, 1.1], "N": [1.48]}, "height_over_the_clean_face's_outermost_heavy_atom_ang": 2.9, "binding_energy_eV": {"r²SCAN": 285.54, "RPBE": 285.49, "PBEsol": 285.39}, "shifts": [{"from": "free NMe3's C bonded to 3 H and N", "eV": {"r²SCAN": -0.68, "RPBE": -0.86, "PBEsol": -0.72}, "initial-state_part_in_r²SCAN_eV": 1.89, "final-state_part_in_r²SCAN_eV": -2.57}], "in_r²SCAN": {"bader_charge_without_and_with_the_hole_e": [0.26, -0.8], "species'_gain_of_bader_electrons_with_the_hole": 0.4, "correction_for_the_hole's_images_already_included_eV": -0.05}}, {"line": "Ru 3d5/2", "atom": "Ru3", "which_is": "surface Ru bonded to 9 Ru, and to N of the species", "atoms_like_it_with_itself": 1, "bond_lengths_ang": {"Ru": "2.63 to 2.73", "species N": [2.29]}, "height_over_the_clean_face's_outermost_heavy_atom_ang": 0.1, "binding_energy_eV": {"r²SCAN": 279.79, "RPBE": 279.79, "PBEsol": 279.83}, "shifts": [{"from": "the substrate's own line", "eV": {"r²SCAN": -0.2, "RPBE": -0.2, "PBEsol": -0.17}, "initial-state_part_in_r²SCAN_eV": -0.17, "final-state_part_in_r²SCAN_eV": -0.03}], "in_r²SCAN": {"bader_charge_without_and_with_the_hole_e": [0.09, -0.19], "correction_for_the_hole's_images_already_included_eV": 0.0}}], "agreement_of_the_functionals": {"shifts_whose_sign_they_agree_on": 3, "shifts_whose_sign_they_disagree_on": 0, "their_mean_span": "0.13 eV, or 30% of the shifts' mean size"}, "clean_face's_top_atoms'_binding_energies_in_r²SCAN_eV": ["Ru bonded to 9 Ru, 0.0 Å deep: 279.65", "Ru bonded to 12 Ru, 2.0 Å deep: 280.16"], "structure": {"about": "In Å, with z along the outward normal. The atoms with lines are numbered, and the rest of the species and the slab's nearest atoms follow.", "cell_ang": [[10.788, 0.0, 0.0], [-5.394, 9.343, 0.0], [0.0, 0.0, 21.0]], "atoms": ["N1 0.00 0.00 0.00", "C2 -1.21 -0.67 0.53", "Ru3 0.01 0.00 -2.29", "C 0.02 1.38 0.53", "C 1.18 -0.71 0.54", "H 0.92 1.90 0.18", "H -0.86 1.92 0.18", "H 0.02 1.36 1.63", "H 1.18 -1.74 0.19", "H 1.16 -0.70 1.63", "H 2.09 -0.21 0.19", "H -2.10 -0.15 0.17", "H -1.19 -0.65 1.63", "H -1.23 -1.71 0.18", "Ru -1.33 0.77 -4.42", "Ru -2.72 0.00 -2.38", "Ru 0.01 -1.56 -4.42", "Ru 1.35 0.77 -4.42", "Ru -1.36 2.35 -2.38", "Ru 1.38 2.35 -2.38", "Ru 1.36 -2.37 -2.38", "Ru -1.35 -2.37 -2.38", "Ru 2.73 0.00 -2.38"]}, "run_times": ["the ground state of a slab in VASP, in PBEsol and then RPBE and then r²SCAN (77 atoms): 1,063 s on 16 vCPUs (AMD EPYC).", "a core hole of a slab in VASP, in PBEsol and then RPBE and then r²SCAN, 3 runs (77 atoms): 1,254 to 2,420 s each on 16 vCPUs (AMD EPYC, Intel Xeon)."]}